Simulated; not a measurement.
{"formula": "LaY14In", "space_group": "Amm2", "property": "relaxed structure and formation energy", "method": {"name": "r²SCAN", "program": "dft", "known_error": "On alloys and other crystals with few anions or none in our tests, it missed measured formation enthalpies by 0.05 eV per atom and volumes by 1.5% on average. Its competing phases and elements may have used any of our builds. Put on one zero, their energies agreed within 0.13 meV per atom in nine of ten, but about one magnetic run in fifty ended in another state."}, "notes": ["DFT took every step of the relaxation. No distortion of lower symmetry was looked for, except any that an order of spins or orbitals brings, so the crystal may be unstable against one.", "The hull is built from a list of measured and predicted phases of these elements, in the same method. Most of those were relaxed by a learned potential and then loosely by DFT, which in a few left the potential's cell as it was.", "In our tests the cohesive energies of 22 transition metals missed by 0.4 eV per atom on average, and a compound carries its elements' errors in proportion.", "The states at the Fermi level are averaged over about 0.1 eV.", "A label such as Y1 counts that element's sites, in the structure's order.", "The formation energy is relative to double hcp La, hcp Y (ferromagnetic in r²SCAN, unlike the real metal; the moments lower that metal by about 40 meV per Y atom) and tetragonal In.", "Our list of phases has no other structure of this formula, so none was compared.", "r²SCAN can give a metal moments that are too large, or that the real one lacks, and can choose the wrong order."], "caution": "Some of these results are doubtful; see the notes after them.", "structure": {"cell": {"a": 11.061, "b": 8.518, "c": 11.144}, "sites": [["La", "2a", 0, 0, 0], ["Y", "2b", 0.5, 0, -0.0326], ["Y", "2b", 0.5, 0, 0.4139], ["Y", "4c", 0.2751, 0, 0.1952], ["Y", "4c", 0.222, 0, 0.7583], ["Y", "4d", 0, 0.2921, 0.7608], ["Y", "4e", 0.5, 0.2027, 0.6948], ["Y", "8f", 0.2446, 0.2058, 0.4775], ["In", "2a", 0, 0, 0.5411]], "relaxed_in": "r²SCAN", "before_relaxation": {"source": "a calculated one from the Alexandria database", "space_group": "Amm2", "cell": {"a": 11.114, "b": 8.175, "c": 11.303}, "sites": [["La", "2a", 0, 0, 0], ["Y", "2b", 0.5, 0, 0.0053], ["Y", "2b", 0.5, 0, 0.4548], ["Y", "4c", 0.2488, 0, 0.2499], ["Y", "4c", 0.2561, 0, 0.8019], ["Y", "4d", 0, 0.2201, 0.7405], ["Y", "4e", 0.5, 0.2152, 0.7281], ["Y", "8f", 0.2402, 0.2094, 0.5246], ["In", "2a", 0, 0, 0.4671]]}}, "values": {"formation_energy_eV_per_atom": -0.028, "energy_above_hull_meV_per_atom": 66, "cohesive_energy_eV_per_atom": 4.03, "band_gap_eV": 0.0, "states_at_fermi_level_per_eV_per_atom": 0.89, "unenhanced_sommerfeld_coefficient_mJ_per_K2_per_mol_of_atoms": 2.09, "density_g_per_cm3": 4.74, "volume_Å3_per_atom": 32.81, "magnetic_order": "ferrimagnetic", "kind_of_order_is_decided_in_this_method": false, "net_moment_μB_per_formula_unit": 1.03, "dimensions_of_bonding": 3, "is_polar": true, "nearest_neighbours_Å": {"Y–In": 3.3, "La–Y": 3.4, "Y–Y": 3.4}, "neighbours": {"La": "12 Y at 3.40 to 3.74 Å", "Y1": "12 Y at 3.49 to 3.86 Å", "Y2": "10 Y at 3.40 to 3.57 Å", "Y3": "10 Y at 3.48 to 3.62 Å and 1 La at 3.74 Å", "Y4 and Y7": "1 In at 3.30 to 3.45 Å, 9 Y at 3.40 to 3.86 Å and 1 La at 3.64 to 3.70 Å", "Y5": "2 La at 3.40 and 3.65 Å, 2 In at 3.49 and 3.59 Å and 7 Y at 3.50 to 3.63 Å", "Y6": "11 Y at 3.45 to 3.72 Å", "In": "10 Y at 3.30 to 3.59 Å"}, "lowest_mixture_of_other_formulas": [{"formula": "Y", "share_of_atoms": 0.792}, {"formula": "Y2In", "space_group": "P6_3/mmc", "share_of_atoms": 0.125, "formation_energy_eV_per_atom": -0.495, "structure_is_from": "the Materials Project"}, {"formula": "La3In", "space_group": "P6_3/mmc", "share_of_atoms": 0.083, "formation_energy_eV_per_atom": -0.392, "structure_is_by_analogy": true}], "energy_above_that_mixture_meV_per_atom": 66, "lower_form_from_a_second_start": {"space_group": "Amm2", "cell": {"a": 11.474, "b": 7.269, "c": 12.536}, "sites": [["La", "2a", 0, 0, 0], ["Y", "2b", 0.5, 0, -0.0149], ["Y", "2b", 0.5, 0, 0.4872], ["Y", "4c", 0.2595, 0, 0.1558], ["Y", "4c", 0.24, 0, 0.6504], ["Y", "4d", 0, 0.2564, 0.7366], ["Y", "4e", 0.5, 0.2458, 0.7392], ["Y", "8f", 0.2416, 0.246, 0.4065], ["In", "2a", 0, 0, 0.4852]]}}, "notes_on_the_results": {"notes": ["A second start reached a lower form with another magnetic state, so the kind of order isn't decided.", "The crystal's relaxation moved far from the starting structure.", "Started from a learned potential's guess instead, DFT relaxes the crystal into another form, with space group Amm2 and 32.67 Å³ per atom, which is 32 meV per atom lower, and which the energy above the hull doesn't count. That form is antiferromagnetic, with moments of up to 0.53 μB within atomic spheres.", "Neighbours in that form: La has 10 Y at 3.45 to 3.79 Å and 2 In at 3.64 Å [anticuboctahedron]. Y1, Y2 and Y6 have 12 Y at 3.48 to 3.70 Å [anticuboctahedron]. Y3 has 11 Y at 3.48 to 3.64 Å and 1 La at 3.56 Å [anticuboctahedron]. Y4 has 1 In at 3.45 Å and 11 Y at 3.50 to 3.70 Å [anticuboctahedron]. Y5 has 2 La at 3.45 and 3.79 Å, 8 Y at 3.50 to 3.73 Å and 2 In at 3.58 and 3.66 Å [anticuboctahedron]. Y7 has 1 In at 3.44 Å, 10 Y at 3.50 to 3.70 Å and 1 La at 3.53 Å [anticuboctahedron]. In has 10 Y at 3.44 to 3.66 Å and 2 La at 3.64 Å [anticuboctahedron].", "The other values and the later notes are of the crystal, and not of that form.", "The La₃In in the mixture lies 6 meV per atom below a measured form, which is in space group Pm-3m (COD 1538828).", "The magnetic order is undecided, since the runs disagree on how the lowest states rank."]}, "run_times": {"relaxation_and_ground_state": ["The learned potential PET-MAD, first guess at the structure, which DFT may not use (16 atoms): 18 s on 4 vCPUs (AMD EPYC).", "r²SCAN single point, 4 runs (16 atoms): from 34 s (96 k-points, light settings) to 94 s (16 k-points, spin-polarised) on 4 vCPUs, summing to 4.2 min.", "r²SCAN single point, 132 runs (spin-polarised): from 23 s (16 atoms, 96 k-points, light settings) to 14 min (32 atoms, 48 k-points, light settings) on 16 vCPUs, summing to 4.3 h.", "r²SCAN relaxation, 8 runs (spin-polarised): from 81 s (16 atoms, 32 k-points, 6 steps) to 15 min (32 atoms, 243 k-points, 6 steps) on 16 vCPUs, summing to 52 min.", "r²SCAN single point with band energies (16 atoms, 192 k-points, bands at 98 k-points, spin-polarised): 2.0 min on 16 vCPUs (AMD EPYC).", "Together these used 84 vCPU-hours."]}}